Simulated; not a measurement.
{"formula": "Ba2Pd4AuSb3", "space_group": "P-4m2", "property": "electric field gradients and quadrupole couplings", "method": {"name": "r²SCAN", "program": "our DFT code", "known_error": "These runs use's own PAW data, which differ from the ground state's."}, "notes": ["The gradients are for atoms at rest. Vzz is the tensor's principal value of largest size. A coupling is the size of eQVzz/h, for the isotope's tabulated quadrupole moment Q (Stone, IAEA, INDC(NDS)-0833, 2021). A site's number counts its element's sites in the structure's order.", "Spin–orbit coupling is left out, which can move the gradients at and beside Au and Sb. In our tests it moved some heavy elements' by next to nothing, and Bi's in Bi₂Se₃ by over half."], "values": {"sites": {"Ba": {"Vzz_1e21_V_per_m2": 1.18, "asymmetry": 0.26, "isotope": "137Ba", "quadrupole_coupling_size_MHz": 6.75, "highest_NQR_line_MHz": 3.41}, "Pd1": {"Vzz_1e21_V_per_m2": 2.82, "asymmetry": 0.0, "isotope": "105Pd", "quadrupole_coupling_size_MHz": 45.0, "highest_NQR_line_MHz": 13.5}, "Pd2": {"Vzz_1e21_V_per_m2": 3.02, "asymmetry": 0.0, "isotope": "105Pd", "quadrupole_coupling_size_MHz": 48.1, "highest_NQR_line_MHz": 14.4}, "Pd3": {"Vzz_1e21_V_per_m2": 3.09, "asymmetry": 0.55, "isotope": "105Pd", "quadrupole_coupling_size_MHz": 49.3, "highest_NQR_line_MHz": 14.1}, "Au": {"Vzz_1e21_V_per_m2": 15.8, "asymmetry": 0.0, "Vzz_axis": "along c", "isotope": "197Au", "quadrupole_coupling_size_MHz": 209, "highest_NQR_line_MHz": 104}, "Sb1": {"Vzz_1e21_V_per_m2": -15.8, "asymmetry": 0.0, "isotope": "121Sb", "quadrupole_coupling_size_MHz": 208, "highest_NQR_line_MHz": 62.4}, "Sb2": {"Vzz_1e21_V_per_m2": 1.94, "asymmetry": 0.74, "isotope": "121Sb", "quadrupole_coupling_size_MHz": 25.5, "highest_NQR_line_MHz": 7.05}}}, "structure": {"cell": {"a": 4.751, "c": 10.622}, "sites": [["Ba", "2g", 0, 0.5, 0.2539], ["Pd", "1a", 0, 0, 0], ["Pd", "1b", 0.5, 0.5, 0], ["Pd", "2g", 0, 0.5, 0.6247], ["Au", "1c", 0.5, 0.5, 0.5], ["Sb", "1d", 0, 0, 0.5], ["Sb", "2g", 0, 0.5, 0.877]], "relaxed_in": "r²SCAN", "starting_structure": "a calculated one from the Alexandria database"}, "ground_state": {"method": "r²SCAN", "program": "our DFT code", "energy_above_hull_meV_per_atom": 15, "magnetic_order": "none"}, "notes_on_the_results": {"notes": ["By Löwdin's projections in our DFT code, Au's d orbitals hold 9.76 electrons, and dxy + dx²−y² − (dxz + dyz)/2 − dz² is 0.00, with z along the axis of Vzz. These counts move charge from anions to cations, so they compare only between sites with like neighbours, and to about 0.03 electron. A positive imbalance makes Vzz more positive, but uneven p orbitals, which aren't counted, often outweigh it.", "The gradient at Pd1, Pd2 and Pd3 is what is left of large parts that cancel. In our repeats of gradients over 0.3 × 10²¹ V/m² that passed our other checks, our DFT code's and VASP's sizes differed by over a quarter at 3 of 36 sites of Pd.", "The gradient at Au is less sure than the known error says. Those of linear gold(I) were 11 to 38% too small, and those of square-planar gold(III) up to 1.9 mm/s off, most of all where the measured one is near zero.", "At Ba, Pd1, Pd2, Pd3, Sb1 and Sb2, a coarser mesh of k-points may change the gradient by up to a quarter, or by 0.04 × 10²¹ V/m² where it is small."]}, "run_times": {"this_property": ["Our DFT code, r²SCAN single point with electric field gradients (10 atoms, 1,620 k-points): 2.2 min on 4 vCPUs (Intel Xeon).", "Our DFT code, r²SCAN single point with electric field gradients on a coarser k-mesh as a check (10 atoms, 768 k-points): 70 s on 4 vCPUs (Intel Xeon).", "Our DFT code, r²SCAN single point (10 atoms, 384 k-points): 44 s on 4 vCPUs (AMD EPYC).", "Together these used 17 vCPU-minutes."]}}